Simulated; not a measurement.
{"title": "A matched pair for the selective deposition of Mo: Mo(NMe₂)₄, with BuSH as the inhibitor, on TiN(100) and on SiO₂", "precursor": "Mo(NMe₂)₄ [tetrakis(dimethylamido)molybdenum]", "inhibitor": "BuSH [butanethiol]", "co-reactant": "H₂ [hydrogen]", "series": ["Selective deposition: each precursor, after BuSH [butanethiol], on two surfaces. The first is bare TiN(100), and the second is amorphous SiO₂ with 4.1 OH per nm²", "Selective deposition: Mo(NMe₂)₄ [tetrakis(dimethylamido)molybdenum], after each inhibitor, on two surfaces. The first is bare TiN(100), and the second is amorphous SiO₂ with 4.1 OH per nm²"], "method": "Plane-wave PAW DFT, on periodic slabs. Learned potentials quenched any glass and proposed the poses and paths, and r²SCAN+rVV10 refined the lowest, so it gives the structures, bond lengths and charges. The other functionals' energies are single points on those structures, with hybrids only where the slab has a gap. A lower pose or path may exist, and only a few sorts of first reaction were searched. On a layer those were up to three sorts at what is left of the surface, and one attack on the inhibitor.", "known_errors": "Such calculations failed our test of whether they predict a measured selectivity. A kinetic rule, which we fixed beforehand, turned their energies into a call of growth on one surface, on the other, or with no selectivity. It was right for 22 of 50 published cases (44%), where always saying “no selectivity” is right for 25. Of the 25 selective cases it got 6 and had 3 backwards, and it called 9 of the other 25 selective. Where all the functionals agreed it was right for 19 of 38. On 24 further cases it got 11, as does that same guess. This tests the slabs, the energies and that rule together, and says nothing of any one energy's accuracy. The simpler comparisons of rates that are given here weren't tested themselves, and neither they nor the methods' agreement should be read as a forecast of whether or where a film grows. Each surface is one small, ideal patch, which is taken to stay as it is. A rate is that of the most reactive site that was found, however scarce, so a face with few such sites can seem as reactive as one with many. Steps, grain boundaries, dirt, later reactions, the precursor's decomposition in the gas and the growth of nuclei are left out, so a ratio of first steps' rates isn't a film's selectivity. This method's transition states missed our check against measurements: r²SCAN+rVV10 put 18 of 19, mostly of small molecules on silicon and metals, lower against the gas than experiments do, and was off by 0.38 eV on average (76% of their mean size, or 3.7 decades in a rate at 250 °C), and rev-vdW-DF2 by 0.30 eV (59%). A second check judged r²SCAN+rVV10's mean errors by pass marks that we fixed beforehand. Its measurements are mostly of small molecules, and its desorptions mostly of weakly bound ones, near 200 K. The 55 free-energy barriers to desorption from metals were 22% off, mostly too high, which passes, but is no better than guessing one value for all (rev-vdW-DF2 was 30% off, mostly too low, and misses). Without Au and Ag r²SCAN+rVV10's error is 32%, which would miss. The 31 on bare oxides and graphite were 18% off, which passes (rev-vdW-DF2 was 29% off, and misses). The 20 prefactors of desorption were 1.5 decades off, mostly too high, which only just passes, but is no better than guessing one value for all. The 16 free-energy barriers to a first reaction on metals were 26% off, mostly too low, which misses (rev-vdW-DF2 was 26% off, mostly too low, and misses). The 14 free-energy barriers to a layer's decomposition on metals were 51% off, mostly too high, which misses, and is no better than guessing one value for all (rev-vdW-DF2 was 50% off, and misses). The worst was four times too high, in a perfect layer that left its fragments no free site, and 3 more layers gave no value. The 10 chances that a precursor reacts at a collision were 4.2 decades off, too high in 8, which misses, and is no better than guessing one value for all (rev-vdW-DF2 was 4.0 decades off, too high in 8, and misses). About half of those references are our estimates from the dose that saturates a face, whereas the calculation is for its best site. The 12 chances that H₂ or CH₄ reacts at a collision with a metal were 1.6 decades off, too high in 12, which passes (rev-vdW-DF2 was 1.0 decades off, too high in 10, and passes). The 43 full layers' densities were 27% off, which misses. On metals the outcome was right for 42 of 43 molecules that react on heating, and 18 of 27 that leave whole, which misses. Another 5 of its slowest cases hadn't ended. No rate was checked for a precursor of Mo, Ru or Hf, on a native oxide, or for any precursor on a layer. The SiO₂ slab isn't in its lowest form. The values here count from the slab as it was prepared, unless they say otherwise.", "definitions": "Energies are electronic ones, in eV, with no zero-point term. A binding energy, a top and a reaction energy count from the surface and the molecule apart, and are negative where they lie lower. A reaction's top is its highest saddle, or what stands in for one, and its products may lie higher still. Its barrier is that top above the whole molecule's bound state, as it's given. No barrier was searched between that state and the gas or a path's start, so the desorption barrier is taken as the binding's size. A reaction's values are those of the site where its path was followed, and its product may lie lower at another. A table of the fastest reaction's rates takes each method's own fastest at each temperature. But on a layer each reaction's way in from the gas was followed too, and gives the top where it's the harder step. A layer's loss counts from the intact layer, with any co-reactant apart. It's that of one of the better-held molecules, so a weaker one may go sooner, and the last ones later. A method that has no value for it is given r²SCAN+rVV10's in the fates. Those and the uptakes are a freshly dosed layer's, before any co-reactant. A star marks what is bound to the surface, and ·H a molecule or ligand that has taken up a hydrogen.", "rates": {"about": "Rates are by transition-state theory, from each named method's energies on r²SCAN+rVV10's structures, with a value for each temperature. The spread is the range of the methods' logarithms. rev-vdW-DF2 and optB88-vdW are close kin, so their agreement shows little. Gases are ideal, with their translation, rigid rotation, symmetry number and spin. Calculated vibrations are r²SCAN+rVV10's harmonic ones, of the whole molecule and of the surface's light atoms that it engages. A small imaginary one counts as real, and any under 50 cm⁻¹ is raised to that. Estimated vibrations come from a rule of ours, which turns a gas's rigid motions into soft vibrations and is fitted to calculated ones, so their prefactors are only typical ones. On 919 calculated states, most of them outside that fit, it misses the free energy's thermal part by 12% on average (about 13-fold in a rate at 280 °C), and by far more with bulky ligands, so it's shifted to match a like calculated state where there is one. For a bulky precursor that is bonded or reacting on an insulator's layer, that shift instead comes from fits of ours to how tightly its structure is held, made on about 4,000 calculated states. With each face left out in turn, they miss those states' thermal part by 5% on average (about threefold in a rate at 250 °C). They're less sure in the most crowded states, and at a top that is no saddle. On a conductor's layer the same fits are used, and are less sure, since they were made on insulators. They're corrected there by half of their mean miss on the clean face, for that precursor or else for others. Every site is taken to cover 0.2 nm², to match the calculated one, to ignore its neighbours and to trap each molecule that strikes it while it's empty. Desorption follows from that by detailed balance. “At once” marks a constant over kT/h, about 10¹³ s⁻¹, where this theory fails and no spread is given. A reaction's rate is how fast an unreacted site is converted for good, if that were its only reaction. A product can fall back until its by-product leaves, or until a further step uses it up, which is assumed to take a second. Only the time that a site spends unreacted is counted, so a rate can exceed that step's. A reaction with no barrier, whose product lies below the bound molecule, is taken straight from the gas, with no wait as that molecule, so its rate is an upper limit. A layer's group that leaves as a molecule counts as lost only once it's in the gas. An H atom that splits off an arriving molecule on a metal is assumed not to return. The rate includes the wait for a molecule, so it can't exceed the collisions, and methods that all reach that limit may still differ on the barrier. Tunnelling, other conformers and a weakly bound molecule's free gliding are left out, so the spread isn't the whole error. These are single steps on an ideal face, and not rates of growth.", "celsius": [150, 250, 350], "pressures_Pa": {"precursor": 10, "inhibitor": 100, "co-reactant": 100}}, "surfaces": {"TiN(100)": {"is": "bare TiN(100)", "work_function_eV": {"r²SCAN+rVV10": 2.79}}, "SiO₂": {"is": "amorphous SiO₂ with 4.1 OH per nm²", "note": "This is one patch of 1.5 nm² of one glass, whose sites differ from each other and from other patches'. It has strained small rings, and hollows about 5 Å deep.", "slab's_band_edges_from_the_vacuum_eV": {"r²SCAN+rVV10": {"highest_filled": -8.15, "lowest_empty": -1.93}, "HSE06-D3(BJ)": {"highest_filled": -9.09, "lowest_empty": -1.75}}}}, "precursor_on_the_clean_surfaces": {"TiN(100)": {"cell": "1.16 nm², 104 atoms before the gas, 3×3 k-points and 510 eV", "doubts": ["Some of these results are doubtful; see the notes after them."], "whole_molecule": {"held_by": "1 bond between its Mo and the face's N and 3 bonds between its N and the face's Ti", "shortest_distances_Å": {"its Mo to the face's N": 2.13, "its N to the face's Ti": 2.14}, "its_most_stretched_bond": "Mo–N, by 17%", "bader_charge_of_the_bound_molecule_e": -0.8, "binding_energy_eV": {"r²SCAN+rVV10": -3.27, "rev-vdW-DF2": -2.51, "optB88-vdW": -2.83, "spread": "0.76 eV (23%)"}, "vibrations": "calculated", "desorption": {"log10_prefactor_per_second_at_250_C": 22.4, "log10_rate_constant_per_second": {"r²SCAN+rVV10": [-15.4, -8.1, -3.3], "rev-vdW-DF2": [-6.3, -0.8, 2.9], "optB88-vdW": [-10.1, -3.9, 0.3], "spread": [9.1, 7.3, 6.2]}}}, "fastest_reaction_by_r²SCAN+rVV10_at_250_C": {"equation": "Mo(NMe₂)₄ → C₈H₂₃MoN₄* + H*, by C–H scission, on the face's metal atoms", "doubts": ["Some of these results are doubtful; see the notes after them."], "sort": "scission of one of its C–H bonds on the face's metal atoms", "lengths_at_its_top_Å": {"C–H, parting": 1.37}, "bader_charge_of_the_gas's_atoms_at_its_end_e": -1.11, "reaction_energy_eV": {"r²SCAN+rVV10": -3.65, "rev-vdW-DF2": -3.09, "optB88-vdW": -3.36, "spread": "0.56 eV (15%)"}, "vibrations": "calculated", "log10_prefactor_per_second_at_250_C": 11.7, "notes_on_the_results": {"doubts": ["By r²SCAN+rVV10 at 250 °C its H could return within a second, so its rate holds only if that H is carried off.", "On its path the molecule comes near its periodic image, so the values include that contact."]}}, "other_reactions": [{"equation": "Mo(NMe₂)₄ → Mo(NMe₂)₃* + NMe₂*", "doubts": ["Some of these results are doubtful; see the notes after them."], "r²SCAN+rVV10": {"reaction_energy_eV": -3.15}, "notes_on_the_results": {"doubts": ["At 250 °C its product mostly falls back.", "One of its bonds parts where no saddle was located, so its saddle is that of another stage.", "On its path the molecule comes near its periodic image, so the values include that contact."]}}], "notes_on_the_results": {"doubts": ["The bound molecule comes within 2.9 Å of its periodic image, so its energy includes that contact."]}}, "SiO₂": {"cell": "1.45 nm², 101 atoms before the gas, 1×1 k-points and 540 eV", "whole_molecule": {"held_by": "2 hydrogen bonds between its N and the face's H", "shortest_distances_Å": {"its N to the face's H": 1.6}, "bader_charge_of_the_bound_molecule_e": 0.19, "binding_energy_eV": {"r²SCAN+rVV10": -1.38, "rev-vdW-DF2": -1.27, "optB88-vdW": -1.58, "HSE06-D3(BJ)": -1.42, "ωB97M-V": -1.3, "spread": "0.31 eV (22%)"}, "vibrations": "calculated", "desorption": {"log10_prefactor_per_second_at_250_C": 19.6, "log10_rate_constant_per_second": {"r²SCAN+rVV10": [4.1, 7.1, 9.1], "rev-vdW-DF2": [8.1, 10.0], "optB88-vdW": [1.8, 5.2, 7.5], "HSE06-D3(BJ)": [3.7, 6.7, 8.8], "ωB97M-V": [5.1, 7.9, 9.8]}}}, "fastest_reaction_by_r²SCAN+rVV10_at_250_C": {"equation": "O–H* + Mo(NMe₂)₄ → O–Mo(NMe₂)₃* + HNMe₂", "doubts": ["Some of these results are doubtful; see the notes after them."], "sort": "exchange of its NMe₂ with the face's O–H", "reaction_energy_with_the_by_product_in_the_gas_eV": {"r²SCAN+rVV10": -1.19, "rev-vdW-DF2": -1.06, "optB88-vdW": -1.35, "HSE06-D3(BJ)": -1.28, "ωB97M-V": -1.29, "spread": "0.29 eV (24%)"}, "desorption_barrier_of_the_by_product_eV": {"r²SCAN+rVV10": 0.58, "rev-vdW-DF2": 0.45, "optB88-vdW": 0.6, "HSE06-D3(BJ)": 0.39, "ωB97M-V": 0.6, "spread": "0.21 eV (36%)"}, "vibrations": "calculated", "notes_on_the_results": {"doubts": ["No barrier was found on the path to its product, so its rate is an upper limit."]}}}}, "inhibitor_on_the_clean_surfaces": {"TiN(100)": {"cell": "1.16 nm², 104 atoms before the gas, 3×3 k-points and 510 eV", "whole_molecule": {"held_by": "1 bond between its S and the face's Ti", "shortest_distances_Å": {"its S to the face's Ti": 2.68}, "bader_charge_of_the_bound_molecule_e": -0.04, "binding_energy_eV": {"r²SCAN+rVV10": -1.06, "rev-vdW-DF2": -0.93, "optB88-vdW": -1.07, "spread": "0.14 eV (13%)"}, "vibrations": "calculated", "desorption": {"log10_prefactor_per_second_at_250_C": 17.6, "log10_rate_constant_per_second": {"r²SCAN+rVV10": [6.0, 8.3, 9.8], "rev-vdW-DF2": [7.6, 9.6, 10.8], "optB88-vdW": [5.9, 8.2, 9.7], "spread": [1.7, 1.4, 1.1]}}}, "fastest_reaction_by_r²SCAN+rVV10_at_250_C": {"equation": "BuSH → SBu* + H*, by S–H scission, with the H going to the face's N", "doubts": ["Some of these results are doubtful; see the notes after them."], "sort": "scission of its S–H bond at the face's N", "lengths_at_its_top_Å": {"S–H, parting": 1.55, "H–N, forming": 1.45}, "bader_charge_of_the_gas's_atoms_at_its_end_e": -0.27, "vibrations": "calculated and estimated", "log10_prefactor_per_second_at_250_C": 13.4, "notes_on_the_results": {"doubts": ["By r²SCAN+rVV10 at 250 °C its H could return within a second, so its rate holds only if that H is carried off."]}}, "other_reactions": [{"equation": "BuSH → SBu* + H*, by S–H scission, on the face's metal atoms"}, {"equation": "BuSH → SH* + C₄H₉*"}]}, "SiO₂": {"cell": "1.45 nm², 101 atoms before the gas, 1×1 k-points and 540 eV", "whole_molecule": {"held_by": "2 hydrogen bonds between its S and the face's H", "shortest_distances_Å": {"its S to the face's H": 2.17}, "bader_charge_of_the_bound_molecule_e": 0.09, "binding_energy_eV": {"r²SCAN+rVV10": -0.94, "rev-vdW-DF2": -0.9, "optB88-vdW": -1.14, "HSE06-D3(BJ)": -1.03, "ωB97M-V": -0.94, "spread": "0.24 eV (26%)"}, "vibrations": "calculated", "desorption": {"log10_prefactor_per_second_at_250_C": 17.4, "log10_rate_constant_per_second": {"r²SCAN+rVV10": [7.6, 9.5, 10.8], "rev-vdW-DF2": [8.1, 9.9, 11.1], "optB88-vdW": [5.2, 7.5, 9.1], "HSE06-D3(BJ)": [6.5, 8.6, 10.0], "ωB97M-V": [7.6, 9.5, 10.8], "spread": [2.9, 2.4, 2.0]}}}, "fastest_reaction_by_r²SCAN+rVV10_at_250_C": {"equation": "OH* + BuSH → SBu* + H₂O", "sort": "condensation of its S–H with the face's O–H group", "lengths_at_its_top_Å": {"S–H, parting": 1.68, "Si–O, parting": 1.74, "H–O, forming": 1.16, "Si–S, forming": 2.47}, "desorption_barrier_of_the_by_product_eV": {"r²SCAN+rVV10": 0.2, "rev-vdW-DF2": 0.06, "optB88-vdW": 0.13, "HSE06-D3(BJ)": 0.06, "ωB97M-V": 0.17, "spread": "0.14 eV (70%)"}, "vibrations": "calculated", "log10_prefactor_per_second_at_250_C": 11.9}, "other_reactions": [{"equation": "BuSH → SBu* + H*, by S–H scission, opening one of the face's Si–O bonds", "notes_on_the_results": {"doubts": ["At 250 °C its product mostly falls back.", "A path with a saddle 0.12 eV lower was passed over, for its poorer product or its other stages."]}}]}}, "inhibitor_layers": {"TiN(100)": {"form": "a layer of C₄H₉S from BuSH, held by S–Ti bonds (BuSH → C₄H₉S* + ½ H₂)", "doubts": ["Some of these results are doubtful; see the notes after them."], "molecules_in_the_cell": 10, "molecules_per_nm2": 5.6, "height_Å": 7.6, "bonds_to_the_face": {"S–Ti": {"for_each_molecule": 1.8, "mean_Å": 2.59}}, "share_of_the_face_hidden_from_above": 1.0, "widest_opening_from_above_Å": 0.1, "widest_opening_with_one_missing_Å": 0.3, "energy_of_adding_the_first_eV": {"r²SCAN+rVV10": -1.57, "rev-vdW-DF2": -1.33, "optB88-vdW": -1.49, "spread": "0.24 eV (15%)"}, "loss_by_heat": {"equation": "C₄H₉S* → C₄H₉* + S*", "doubts": ["Like thiolates on this face pass their alkyl to a neighbour's S, over far lower tops. No such path was calculated here, so the layer may go sooner than this.", "Some of these results are doubtful; see the notes after them."], "reaction_energy_eV": {"r²SCAN+rVV10": 2.25, "rev-vdW-DF2": 2.47, "optB88-vdW": 2.38, "spread": "0.22 eV (10%)"}, "vibrations": "calculated and estimated", "notes_on_the_results": {"doubts": ["By r²SCAN+rVV10 at 250 °C its product mostly falls back, so its rate of crossing is an upper limit on its decomposing by this path.", "A stretch of its way has no located saddle, and a higher one may lie there.", "In C₄H₉S* → C₄H₉* + S* nothing was followed to the gas. Its products lie where the path ended, which may be far above their lowest places. So the molecule may decompose nearly as fast as it crosses that top.", "The layer is crowded, in that its weakest molecule gains up to 0.6 eV less than a lone one in r²SCAN+rVV10. Any one molecule's loss can relieve that, so a fast loss may only thin the layer."]}}, "loss_by_H₂": {"equation": "C₄H₉S* + H₂ → BuSH + H* (one of its paths)", "doubts": ["Some of these results are doubtful; see the notes after them."], "vibrations": "calculated", "notes_on_the_results": {"doubts": ["A stretch of its way has no located saddle, and a higher one may lie there.", "This is of H₂'s binding. No bound state of the whole molecule was found.", "The layer is crowded, in that its weakest molecule gains up to 0.6 eV less than a lone one in r²SCAN+rVV10. Any one molecule's loss can relieve that, so a fast loss may only thin the layer."]}}, "notes_on_the_results": {"doubts": ["The program warned of the cell with 8 molecules (density in vacuum).", "The program warned of the cell with 10 molecules (density in vacuum).", "The program warned of the cell with 11 molecules (density in vacuum)."]}}, "SiO₂": {"form": "a layer of C₄H₉S from BuSH, held by S–Si bonds, in place of some of the face's OH (BuSH + OH* → C₄H₉S* + H₂O)", "molecules_in_the_cell": 5, "molecules_per_nm2": 3.4, "height_Å": 3.5, "bonds_to_the_face": {"S–Si": {"for_each_molecule": 1.0, "mean_Å": 2.11}}, "share_of_the_face_hidden_from_above": 0.94, "widest_opening_from_above_Å": 1.6, "widest_opening_with_one_missing_Å": 2.4, "face's_protons_left_in_the_cell": {"O–H": 1}, "energy_of_adding_the_first_eV": {"r²SCAN+rVV10": 0.24, "rev-vdW-DF2": 0.19, "optB88-vdW": 0.06, "HSE06-D3(BJ)": 0.06, "ωB97M-V": 0.2, "spread": "0.18 eV (75%)"}, "notes_on_the_results": {"doubts": ["By r²SCAN+rVV10 this form wouldn't be taken up in 100 s at 100 Pa and then stay for a second, between 100 and 300 °C, so the layer may not form.", "At 200 °C, with the inhibitor at 100 Pa and what it gives off at 0.1 Pa, this layer's free energy is about 1.7 eV a cell above that of the clean face, by r²SCAN+rVV10 and a lone molecule's thermal terms. So it would fill only with more of the inhibitor, or less of that gas."]}}}, "precursor_on_a_full_layer": {"TiN(100)": {"cell": "1.78 nm², with 300 atoms in the slab and its layer, 2×2 k-points and a cutoff of 510 eV", "not_searched": ["The clean face's reaction Mo(NMe₂)₄ → Mo(NMe₂)₃* + NMe₂* wasn't searched here."], "whole_molecule": {"held_by": "no bond or hydrogen bond, going by distances", "shortest_distances_Å": {"its H to an inhibitor's H": 2.07}, "height_of_its_Mo_above_the_undisturbed_layer's_highest_heavy_atom_Å": 4.2, "bader_charge_of_the_bound_molecule_e": 0.23, "binding_energy_eV": {"r²SCAN+rVV10": -0.59, "rev-vdW-DF2": -0.56, "optB88-vdW": -0.81, "spread": "0.25 eV (42%)"}, "vibrations": "estimated", "desorption": {"log10_rate_constant_per_second": {"r²SCAN+rVV10": ["at once", "at once", "at once"], "rev-vdW-DF2": ["at once", "at once", "at once"], "optB88-vdW": [10.3, 11.9, 13.0]}}}, "notes_on_the_results": {"doubts": ["The search met a form of the layer that lies 0.61 eV below the one that it was given, and its energies count from that."]}}, "SiO₂": "It wasn't calculated, since this layer isn't shown to stay at any of these temperatures, by any of the methods."}, "precursor_on_a_layer_with_one_molecule_missing": {"TiN(100)": {"cell": "1.78 nm², with 286 atoms in the slab and its layer, 2×2 k-points and a cutoff of 510 eV", "not_searched": ["The clean face's reaction Mo(NMe₂)₄ → Mo(NMe₂)₃* + NMe₂* wasn't searched here."], "whole_molecule": {"held_by": "no bond or hydrogen bond, going by distances", "shortest_distances_Å": {"its H to an inhibitor's H": 2.12}, "height_of_its_Mo_above_the_undisturbed_layer's_highest_heavy_atom_Å": 3.3, "bader_charge_of_the_bound_molecule_e": 0.27, "binding_energy_eV": {"r²SCAN+rVV10": -0.67, "rev-vdW-DF2": -0.66, "optB88-vdW": -0.95, "spread": "0.29 eV (43%)"}, "vibrations": "estimated", "desorption": {"log10_rate_constant_per_second": {"r²SCAN+rVV10": [11.9, "at once", "at once"], "rev-vdW-DF2": [12.1, "at once", "at once"], "optB88-vdW": [8.6, 10.6, 11.9], "spread": [3.5, null, null]}}}, "notes_on_the_results": {"doubts": ["The search met a form of the layer that lies 0.19 eV below the one that it was given, and its energies count from that."]}}, "SiO₂": "It wasn't calculated, since this layer isn't shown to stay at any of these temperatures, by any of the methods."}, "comparison": {"about": "These are calculated steps on ideal slabs, and no forecast of whether or where a film grows, even where the methods agree. A rule that we built on such steps called 22 of 50 published cases of selective deposition rightly (44%), where always saying “no selectivity” gets 25. What follows comes from the same states as the rates above. The precursor's uptake is how often an empty site gains it for at least a second. Where the bound molecule stays that long, every collision is assumed to count, less any that a calculated saddle before that state turns back. Otherwise it's the collisions times the chance of its likeliest reaction that leaves its central atom there. It has a range where a product can fall back or carry that atom off, or where the whole molecule, if it ignored its neighbours, would fill most sites but leaves within a second, as the further step that uses that state up takes a second or no time. Where r²SCAN+rVV10 has a by-product leave within that second, its calculated exit is the further step, and gives no range. By our own criterion the inhibitor stays where a lone molecule takes the layer's form within 100 s at 100 Pa, and then can't return to the gas within a second. A form that loses an H to a metal, or an acidic one to a bare metallic nitride's N or a metal's adsorbed O (whose hop to the metal is assumed), stays instead unless it's over 0.2 eV uphill in free energy, with that H adsorbed or gone as H₂ at 0.1 Pa, and always where we lack the H's energy. The layer is then taken to be complete, unless heat removes one of its molecules, or takes one over the top of a scission on a metal (other than a β hydrogen's), within a second, which may only thin it, and the precursor then has no rate. Nor has it where a form that wouldn't last crosses such a top, or loses one of two fragments other than H, sooner than it returns to the gas. Otherwise, where no form stays the surface is taken to be clean, though a few molecules may still break there, and where only another form does, whose layer wasn't calculated, the precursor has no rate. A layer is full by our own cut-off on what a further molecule gains, and a missing molecule's site is as it was before the inhibitor came. Further bonds, cross-links and reactions of a molecule's leftover ligands are left out, and only a few sorts of loss were searched. A form that has given off a by-product is assumed not to return, though on a hydroxylated oxide it might, by taking a neighbouring OH's proton.", "the_inhibitor's_fate": {"TiN(100)": {"note": "These leave out a possible way of decomposing, which wasn't searched.", "r²SCAN+rVV10": ["stays", "stays", "stays"], "rev-vdW-DF2": ["stays", "stays", "stays"], "optB88-vdW": ["stays", "stays", "stays"]}, "SiO₂": {"r²SCAN+rVV10": ["reacts too slowly to stay", "reacts too slowly to stay", "reacts too slowly to stay"], "rev-vdW-DF2": ["reacts too slowly to stay", "reacts too slowly to stay", "reacts too slowly to stay"], "optB88-vdW": ["reacts too slowly to stay", "reacts too slowly to stay", "reacts too slowly to stay"], "HSE06-D3(BJ)": ["reacts too slowly to stay", "reacts too slowly to stay", "reacts too slowly to stay"], "ωB97M-V": ["reacts too slowly to stay", "reacts too slowly to stay", "reacts too slowly to stay"]}}, "log10_of_the_precursor's_uptake_on_TiN(100)_over_that_on_SiO₂": {"without the inhibitor": {"r²SCAN+rVV10": [0.0, 0.0, 0.0], "rev-vdW-DF2": [0.0, 0.0, 0.0], "optB88-vdW": [0.0, 0.0, 0.0], "spread": [0.0, 0.0, 0.0]}}, "at_250_C": {"the inhibitor": "By r²SCAN+rVV10, on TiN(100) the inhibitor stays, and on SiO₂ it reacts too slowly to stay. On TiN(100) the layer's form lasts only if the H that it loses is carried off. On TiN(100) the layer may decompose far sooner than calculated, by a scission that wasn't searched.", "without the inhibitor": "By r²SCAN+rVV10, on TiN(100) the precursor binds by 3.3 eV and stays, and is assumed to be taken up at every collision, which is an upper limit, as any barrier on its way in is left out. On SiO₂ the precursor is taken up by reacting (O–H* + Mo(NMe₂)₄ → O–Mo(NMe₂)₃* + HNMe₂), at about 10^4 s⁻¹. On SiO₂ DFT didn't search for a barrier on the way to that path's start, so the rate may be too high. Its calculated uptake is within tenfold on the two by all 3 methods. It's over 1 s⁻¹ on both by all 3 methods."}}, "run_times": {"about": "Measured hours of all the calculations that this pair draws on, most of which other records share. A card is a GPU.", "programs": ["dft", "dft", "PET-MAD-S 1.6.0", "simple-dftd3 1.7"], "r²SCAN+rVV10": {"core_hours": 2139.95}, "rev-vdW-DF2": {"core_hours": 188.98}, "optB88-vdW": {"core_hours": 230.09}, "HSE06-D3(BJ)": {"core_hours": 0.26, "card_hours": 0.12}, "ωB97M-V": {"core_hours": 0.71, "card_hours": 0.23}, "searches, and other runs": {"core_hours": 1047.19, "card_hours": 0.22}}}